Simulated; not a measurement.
{"formula": "Tm2ReB6", "space_group": "Pbam", "property": "surface energy and work function", "of": {"face": "(1 0 0)", "termination": "B, with half a plane of B at 0.39 Å and Tm at 1.05 Å beneath it as cut"}, "method": {"name": "r²SCAN on a slab", "program": "our DFT code", "known_error": "In our r²SCAN tests, work functions were 0.2 eV too low on average and up to 0.7 (37 faces of 16 crystals), and five elements' mean surface energies within 21% of measurement; compounds' are untested."}, "notes": ["The surface stress is rough: in our test on one face of a metal, it went from 0.8 to 1.9 N/m with the mesh and the thickness.", "The cut isn't flat, but goes round some atoms.", "The cut breaks 48.2 Tm–B (2.57 to 2.80 Å), 9.6 B–B (1.82 to 1.85 Å), 9.6 Tm–Re (2.82 to 3.16 Å) and 9.6 Tm–Tm (3.46 to 3.49 Å) bonds per nm², for the two new faces together.", "The slab is bare and stoichiometric. A learned potential (PET-OMat) chose its cut and starting positions, from which r²SCAN relaxed it. A reconstruction may have been missed, and no other thickness was tried.", "The values leave out spin–orbit coupling.", "The remaining notes are on the crystal's structure and ground state.", "Tm is calculated as trivalent, with its 4f electrons held in the core, so their moment and levels are left out. Its PAW file is pslibrary's, regenerated with an added f projector that was set by agreement with VASP.", "The ground state's values with spin–orbit coupling are our DFT code's without it, plus the changes that VASP finds in r²SCAN, since our DFT code can't add it with our PAW files that hold 4f electrons in the core."], "structure": {"cell": {"a": 9.081, "b": 11.433, "c": 3.63}, "sites": [["Tm", "4g", 0.0572, 0.1301, 0], ["Tm", "4g", 0.1767, 0.414, 0], ["Re", "4g", 0.1385, 0.6794, 0], ["B", "4h", 0.0186, 0.2881, 0.5], ["B", "4h", 0.053, 0.5668, 0.5], ["B", "4h", 0.0996, 0.9722, 0.5], ["B", "4h", 0.1305, 0.8151, 0.5], ["B", "4h", 0.2076, 0.2352, 0.5], ["B", "4h", 0.2502, 0.0809, 0.5]], "relaxed_in": "r²SCAN", "starting_structure": "a calculated one from the Materials Project", "slab": {"atoms": 72, "thickness_A": 18.2, "surface_cell": {"a": 3.63, "b": 11.43, "gamma": 90.0}}}, "values": {"surface_energy_J_per_m2": 2.91, "work_function_eV": 4.14, "tensile_surface_stress_averaged_over_directions_N_per_m": 1.3, "outer_atoms_move_out_from_slab_middle_A": {"B": -0.31}}, "ground_state": {"method": "r²SCAN", "program": "our DFT code", "energy_above_hull_meV_per_atom": 0, "magnetic_order_without_4f_moments": "none"}, "run_times": {"this_property": ["The learned potential PET-OMat, first guess at the structure, which DFT may not use (36 atoms): 7 s on 4 vCPUs (AMD EPYC).", "The learned potential PET-OMat, screening and relaxations of candidate slabs, 4 runs: from 47 s (at most 112 atoms, 1 face) to 7.6 min (at most 200 atoms, 8 faces) on 16 vCPUs, summing to 13 min.", "Our DFT code, r²SCAN relaxation in a fixed cell, 3 runs (cell with vacuum): from 46 s (36 atoms, 40 k-points, 8 steps) to 5.2 min (180 atoms, 8 k-points, 13 steps) on 16 vCPUs, summing to 8.4 min.", "Our DFT code, r²SCAN single point, 6 runs: from 33 s (36 atoms, 540 k-points) to 1.9 min (36 atoms, 522 k-points) on 16 vCPUs, summing to 6.8 min.", "Together these used 7.4 vCPU-hours.", "These runs were for 3 cuts of its faces together."]}}